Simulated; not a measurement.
{"formula": "Rh3InPbS2", "space_group": "R-3m", "property": "electric field gradients and quadrupole couplings", "method": {"name": "r²SCAN", "program": "dft", "known_error": "In our tests on 74 crystals, 83 quadrupole couplings of various elements lay typically 10% from the measured ones, and within 25% four times in five, though small ones can be far off."}, "notes": ["The gradients are for atoms at rest. Vzz is the tensor's principal value of largest size. A coupling is the size of eQVzz/h, for the isotope's tabulated quadrupole moment Q (Stone, IAEA, INDC(NDS)-0833, 2021).", "Spin–orbit coupling is left out, which can move the gradients at and beside In and Pb. In our tests it moved some heavy elements' by next to nothing, and Bi's in Bi₂Se₃ by over half.", "We haven't compared a gradient at Pb with measurement, so the known error doesn't cover it."], "caution": "Some of these results are doubtful; see the notes after them.", "structure": {"cell": {"a": 5.683, "c": 13.796}, "sites": [["Rh", "9d", 0.5, 0, 0.5], ["In", "3b", 0, 0, 0.5], ["Pb", "3a", 0, 0, 0], ["S", "6c", 0, 0, 0.2829]], "relaxed_in": "r²SCAN", "starting_structure": "a calculated one from the Materials Project"}, "values": {"sites": {"Rh": {"Vzz_1e21_V_per_m2": 1.61, "asymmetry": 0.38}, "In": {"Vzz_1e21_V_per_m2": 23.0, "asymmetry": 0.0, "Vzz_axis": "along c (towards a neighbouring S)", "isotope": "115In", "quadrupole_coupling_size_MHz": 430, "highest_NQR_line_MHz": 71.6}, "Pb": {"Vzz_1e21_V_per_m2": -66.0, "asymmetry": 0.0}, "S": {"Vzz_1e21_V_per_m2": -4.39, "asymmetry": 0.0, "isotope": "33S", "quadrupole_coupling_size_MHz": 7.37, "highest_NQR_line_MHz": 3.69}}}, "ground_state": {"method": "r²SCAN", "program": "dft", "energy_above_hull_meV_per_atom": 23, "magnetic_order": "none"}, "notes_on_the_results": {"notes": ["By Löwdin's projections, In's p orbital along the axis of Vzz holds 0.43 electrons, and the two across it 0.70 each on average. These counts move charge from anions to cations, so they compare only between sites with like neighbours, and to about 0.03 electron. In our tests such counts followed large changes of a gradient, but not always those of about 10%.", "At Rh, Pb and S, a coarser mesh of k-points may change the gradient by up to a quarter, or by 0.04 × 10²¹ V/m² where it is small.", "The remaining notes are on the crystal's structure and ground state.", "The crystal lies 23 meV per atom above another structure of this formula, one from our own calculations in space group R-3m too but with its atoms arranged differently."]}, "run_times": {"this_property": ["r²SCAN single point with electric field gradients (7 atoms, 15×15×15 k-mesh): 13 s on 16 vCPUs (AMD EPYC).", "r²SCAN single point with electric field gradients (7 atoms, 11×11×11 k-mesh): 19 s on 4 vCPUs (AMD EPYC).", "r²SCAN single point (7 atoms, 9×9×9 k-mesh): 20 s on 4 vCPUs (AMD EPYC).", "Together these used 6.1 vCPU-minutes."]}}